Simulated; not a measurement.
{"formula": "AgF", "space_group": "P-6m2", "property": "spin–orbit splittings at the band edges", "method": {"name": "r²SCAN with spin–orbit coupling", "program": "dft", "known_error": "In our tests on 11 semiconductors with no atom heavier than tellurium, r²SCAN's split-off energies were typically 5% under the measured ones (in Carrier and Wei, arXiv:cond-mat/0403409), while its gaps are usually too narrow, and its spin splittings have had only one test against measurement (Sakano et al., arXiv:1205.3005)."}, "notes": ["The bands, and so the gap, were made self-consistent with spin–orbit coupling, with no atom moved.", "The remaining notes are on the crystal's structure and ground state.", "r²SCAN puts Cu's and Ag's filled d levels too high, so such a compound's gap is typically 1 to 2 eV too narrow, and can close."], "structure": {"cell": {"a": 3.14, "c": 3.323}, "sites": [["Ag", "1a", 0, 0, 0], ["F", "1d", "1/3", "2/3", 0.5]], "relaxed_in": "r²SCAN", "starting_structure": "a calculated one from the Open Quantum Materials Database"}, "values": {"r²SCAN_gap_without_the_coupling_eV": 0.16, "r²SCAN_gap_with_the_coupling_eV": 0.06, "valence_top_at": "H", "conduction_bottom_at": "Γ", "valence_spin_splitting_meV": 130, "conduction_spin_splitting_meV": 0, "conduction_spin_splitting_coefficient_α_eV_Å": "under 0.05"}, "measured": ["Measured on AgF (Fm-3m): band gap 2.8 eV.", "Measured on AgF (rocksalt, Fm-3m): band gap 2.8 eV (indirect).", "Measured on AgF (phase not stated): band gap 2.8 eV (single crystal, indirect)."], "ground_state": {"method": "r²SCAN", "program": "dft", "energy_above_hull_meV_per_atom": 15, "magnetic_order": "none"}, "notes_on_the_results": {"notes": ["Without the coupling, neither edge is a threefold level that lies clear of the other bands, so no split-off energy is given.", "Spins at the valence edge: the band's two branches lie 128 meV apart, with their spins along [0 0 1]. The edge is a valley away from the k-points at which time reversal makes them meet, so it has no linear coefficient. Of such points the band comes nearest to the edge at L, 177 meV lower, near which its branches part by 2αk, with α of 0.17 eV Å across [2 1 0] and next to nothing along it.", "Spins at the conduction edge: the band's two branches lie within 1 meV of each other. Near Γ they have no splitting that is linear in k, or one with a coefficient under 0.05 eV Å.", "The remaining notes are on the crystal's structure and ground state.", "The crystal lies 15 meV per atom above another structure of this formula, one from our own calculations in space group P6_3/mmc."]}, "run_times": {"this_property": ["r²SCAN+SOC single point with band energies (2 atoms, 648 k-points, with a search for the band edges over many further k-points): 5 s on 4 vCPUs (AMD EPYC)."]}}